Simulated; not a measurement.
{"formula": "KNaBi2Ti4O12", "space_group": "Amm2", "property": "band gap", "method": {"name": "HSE06, without phonons or spin–orbit coupling, but for the values that name the coupling", "program": "dft", "known_error": "In our tests on 25 oxides of early transition metals to which it gave 2 to 4 eV, HSE06 missed the measured gap, mostly an edge of absorption, by 0.4 eV on average, and was usually too wide."}, "notes": ["Whether the gap is direct is left open, since the calculated cell is nearly 2 copies of a smaller one, whose bands it folds together.", "The change that spin–orbit coupling makes to the gap is from HSE06 made self-consistent with it."], "caution": "The crystal's structure or ground state is in some doubt; see the notes after the results.", "values": {"band_gap_eV": 3.98, "gap_type": null, "least_direct_gap_eV": null, "band_gap_with_spin_orbit_eV": 3.72}, "structure": {"cell": {"a": 7.62, "b": 7.616, "c": 8.847}, "sites": [["K", "2a", 0, 0, 0.0043], ["Na", "2b", 0.5, 0, 0.4597], ["Bi", "2a", 0, 0, 0.4354], ["Bi", "2b", 0.5, 0, 0.9447], ["Ti", "8f", 0.2521, 0.2535, 0.2384], ["O", "4c", 0.2426, 0, 0.283], ["O", "4c", 0.2594, 0, 0.8008], ["O", "4d", 0, 0.2417, 0.2879], ["O", "4e", 0.5, 0.2427, 0.7969], ["O", "8f", 0.2554, 0.2355, 0.5432]], "relaxed_in": "r²SCAN", "starting_structure": "a calculated one from the Materials Project"}, "ground_state": {"method": "r²SCAN", "program": "dft", "energy_above_hull_meV_per_atom": 20, "band_gap_eV": 2.92, "band_gap_with_spin_orbit_eV": 2.8, "magnetic_order": "none"}, "notes_on_the_results": {"notes": ["The remaining notes are on the crystal's structure and ground state.", "Learned potentials relaxed some other structures of this formula and put them higher, and DFT didn't calculate them, so one may still be lower."]}, "run_times": {"this_property": ["HSE06 single point with band energies, 2 runs (20 atoms): 30 s (3×3×3 k-mesh, bands at 2 k-points) and 44 s (45 k-points, bands at 3 k-points) on 16 vCPUs (Intel Xeon).", "HSE06+SOC single point with band energies (20 atoms, 3×3×3 k-mesh, bands at 2 k-points): 2.6 min on 32 vCPUs (Intel Xeon).", "Together these used 1.7 vCPU-hours."]}}